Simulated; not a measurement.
{"material": "amorphous SiO₂/largely crystalline HfO₂ with an oxide layer of In, at 10.9×10¹⁴ cations/cm²", "family": "thinner and thicker dipole layers between amorphous silica and largely crystalline hafnia", "design": {"dopant": "In", "codopant": null, "share": 50, "cations": 12}, "added_cations_1e14_per_cm2": {"In": 10.88}, "method": "Learned potentials made this structure. NEP89 quenched the two films, and PET-MAD relaxed them, and then, with every mass set to 25 u, melted the middle of the stack at 5000 K, held it at 3200 K for 4.5 ps, cooled it to 1400 K in 9 ps and then to 100 K, and relaxed it. r²SCAN at 500 eV (PAW, Γ point, dipole correction) then relaxed it for up to 12 steps, towards 0.12 eV/Å. Atoms tagged 0 stayed where the potentials put them, and those tagged 2 moved as one body. The undoped stacks' and crystalline oxides' values were calculated beforehand in the DFT code, with the same PAW files. A threshold shift is the vacuum step of a blank, which is the same stack with a layer of HfO₂, less this stack's. The blank's layer has as many cations as this one. What HSE06 adds to the blank is taken from a blank with eight. No cell was tested for whether bonds still join the silica to the hafnia.", "check_against_measurements": "At this dose the method failed its check. With La, Al and Y, mean shifts from the blank were 0.37 V off, where predicting no shift gives 0.29, though the three came out in the measured order. From the stack with no layer, which wasn't the check's zero, they were 0.20 V off. The measured values were interpolated or scaled from other doses, and the other elements and quantities are unchecked at this one. No measured shift was compared for In.", "limits": "There is no silicon channel, gate metal or fixed charge, and the layer was put at the interface by hand. The potentials have no explicit long-range electrostatics. PET-MAD's energies favour large dipoles more than r²SCAN's do, so it probably exaggerates differences between layers. The slab's free faces can set its gap. The melt's height is fixed by an assumed volume for each oxide, which the added thickness mostly repeats.", "note": "This is one small glass. Its step scatters from glass to glass by 0.6 to 1.2 V, depending on the layer, so only the mean of many is a prediction. A state's shares are as the DFT code divides it among the atoms, and another division would give other shares.", "zero_of_the_shifts": "The blank only adds HfO₂ to HfO₂, which should shift nothing, yet its vacuum step lies 0.41 ± 0.05 V from that of the stack with no layer, for an unknown cause. So the zero of these shifts is unsure by about that much, and those from the blank were mostly more negative than the measured ones. This layer's mean shift is negative from the blank and positive from the stack with no layer, so the calculation doesn't show which way it moves a threshold.", "threshold_shift_of_all_cells_V": {"mean": -0.212, "standard_error": 0.07, "cells": 126, "mean_from_the_stack_with_no_layer": 0.197}, "r2SCAN": {"vacuum_step_hafnia_less_silica_eV": -2.455, "slab_gap_eV": 2.495, "highest_filled_state_shares": {"Si": 0.04, "O": 0.95, "Hf": 0.0, "In": 0.02}, "lowest_empty_state_shares": {"Si": 0.02, "O": 0.55, "Hf": 0.03, "In": 0.4}, "threshold_shift_V": 0.932, "largest_force_left_eV_per_angstrom": 0.09, "dopants": {"In": {"effective_coordination_number": 4.67, "oxygen_bond_angstrom": 2.123, "share_of_its_oxygens_on_Si": 0.26, "share_of_its_oxygens_on_Hf": 0.52}}, "Si_O_Si_bridges": 44, "oxygens_on_one_Si": 8, "O_O_bonds": 0}, "structure_from_the_learned_potentials": {"cell_angstrom": [10.5, 10.5, 30.0], "elements": "Si O O O O O O O O O Si Si O Si O O O O O Si O O Si Si Si O O Si O O O O O Si Si Si Si O O O Si O Si O O Si O Si O O O O O O O Si Si O O Si O Si Si O O Si O O O O O Si Hf Hf O Hf Hf O O O Hf O Hf O O O O O O O O O O O Hf Hf O O O O O O O O O O O Hf O O O Hf O Hf Hf O Hf O O Hf O Hf Hf O O Hf O O Hf O O Hf Hf O Hf O O O Hf O Hf O O Hf O O O O O In In O O In O In O O In In O In O In O O In O In In In O O O", "tags": "010010000000111110100001100110100011110101010110101010110010011000011110111212122212222222211122112221121221121212111212122211122111212111121221111111111111111111111111111111", "positions_angstrom": [[1.001, 0.464, 6.192], [0.504, 9.266, 10.072], [0.733, 9.462, 5.566], [10.414, 1.648, 5.851], [1.292, 7.562, 12.141], [9.079, 9.995, 8.53], [3.467, 5.588, 7.405], [7.79, 6.24, 5.204], [2.524, 7.428, 5.579], [0.857, 7.606, 7.517], [3.625, 1.691, 6.656], [9.263, 5.832, 5.787], [9.336, 2.064, 12.244], [3.029, 10.165, 13.031], [6.392, 1.822, 12.324], [7.689, 4.007, 12.824], [8.831, 6.342, 11.686], [1.061, 4.887, 7.754], [1.643, 10.242, 12.134], [0.24, 6.236, 8.147], [2.949, 3.075, 7.143], [9.174, 3.035, 7.884], [0.988, 7.881, 5.915], [9.268, 5.448, 10.469], [2.712, 3.842, 11.202], [4.939, 6.402, 5.256], [7.831, 2.153, 5.826], [10.486, 2.521, 11.119], [10.425, 6.338, 9.701], [4.55, 7.909, 7.336], [4.714, 1.463, 10.273], [6.599, 3.22, 7.884], [0.977, 0.293, 7.798], [2.572, 4.368, 8.017], [7.754, 2.679, 11.942], [0.032, 10.496, 9.096], [1.883, 6.288, 12.983], [7.346, 9.039, 10.385], [10.41, 6.859, 5.194], [3.866, 8.893, 12.647], [3.802, 6.824, 6.371], [7.739, 2.567, 10.275], [9.294, 2.764, 6.26], [8.097, 4.906, 9.457], [5.089, 1.95, 5.988], [5.856, 8.313, 10.638], [2.782, 4.026, 9.585], [7.906, 3.385, 8.861], [1.534, 2.75, 11.634], [3.947, 0.714, 7.889], [3.922, 1.002, 12.847], [9.305, 6.053, 7.411], [10.491, 1.377, 9.968], [6.349, 5.993, 7.366], [2.417, 5.282, 11.844], [4.833, 1.882, 11.833], [7.565, 9.588, 8.86], [6.233, 4.165, 5.429], [9.855, 9.235, 12.587], [6.339, 5.727, 5.759], [6.504, 0.295, 8.634], [4.947, 0.335, 9.149], [0.698, 8.982, 11.654], [2.498, 0.951, 5.744], [7.126, 8.416, 7.841], [6.422, 2.822, 6.297], [9.533, 4.225, 5.535], [10.079, 4.043, 10.773], [5.653, 7.071, 9.618], [4.13, 3.352, 11.825], [4.787, 9.425, 10.0], [5.906, 7.376, 8.071], [1.764, 3.074, 20.629], [6.91, 0.29, 19.317], [1.705, 9.684, 19.144], [8.749, 7.124, 24.377], [5.109, 8.256, 20.573], [1.745, 8.378, 22.792], [3.528, 9.626, 21.107], [1.748, 0.404, 22.987], [3.498, 9.79, 23.276], [5.247, 8.378, 22.794], [6.99, 5.201, 19.112], [0.001, 5.974, 24.8], [3.497, 3.168, 24.747], [8.748, 5.652, 22.991], [10.498, 8.414, 24.749], [5.246, 3.128, 22.791], [6.994, 3.166, 24.747], [6.997, 8.417, 24.752], [3.499, 0.727, 24.801], [3.629, 6.308, 17.33], [3.497, 4.294, 21.154], [2.316, 10.048, 14.516], [3.498, 4.539, 23.276], [10.498, 9.789, 23.279], [6.979, 5.125, 17.142], [7.584, 7.907, 16.963], [10.498, 3.166, 24.745], [6.997, 0.727, 24.806], [1.748, 3.129, 22.791], [8.434, 6.499, 19.844], [10.391, 4.296, 21.13], [3.498, 5.977, 24.803], [4.886, 8.59, 15.922], [8.747, 8.379, 22.794], [5.25, 0.403, 22.987], [0.011, 0.458, 19.256], [3.435, 1.791, 20.869], [5.247, 5.653, 22.988], [3.32, 7.174, 20.418], [6.997, 9.789, 23.281], [3.166, 0.437, 17.18], [1.749, 7.124, 24.374], [5.217, 2.843, 20.696], [0.765, 1.732, 14.724], [3.494, 0.465, 19.282], [8.747, 0.402, 22.992], [1.601, 3.908, 16.103], [5.248, 1.874, 24.375], [10.397, 1.181, 17.354], [8.748, 1.875, 24.376], [5.247, 7.124, 24.377], [6.996, 5.978, 24.801], [0.045, 1.791, 20.777], [1.775, 8.426, 20.705], [1.646, 4.601, 19.212], [10.498, 0.727, 24.801], [1.749, 1.876, 24.374], [0.295, 7.169, 20.261], [7.01, 9.233, 20.965], [10.287, 5.462, 19.277], [6.996, 4.54, 23.276], [10.232, 6.069, 17.405], [10.499, 4.54, 23.275], [0.003, 9.571, 21.179], [6.956, 1.613, 20.954], [5.26, 1.499, 19.113], [8.921, 8.277, 20.619], [1.75, 5.654, 22.984], [8.709, 2.841, 20.728], [3.494, 8.418, 24.746], [8.747, 3.128, 22.792], [9.448, 7.54, 16.246], [6.111, 7.577, 12.034], [6.862, 9.027, 13.987], [8.915, 9.536, 19.107], [8.766, 6.648, 14.638], [7.046, 4.218, 21.07], [7.475, 4.923, 14.711], [2.898, 9.076, 16.285], [2.999, 6.67, 14.118], [5.224, 4.136, 19.153], [3.603, 5.471, 19.256], [1.198, 7.881, 16.164], [2.05, 5.938, 15.98], [1.862, 1.834, 18.95], [5.729, 6.788, 19.357], [5.024, 7.737, 13.839], [8.618, 2.289, 17.166], [8.789, 3.467, 15.494], [7.104, 9.654, 15.875], [0.778, 5.512, 13.931], [8.171, 7.853, 12.856], [5.781, 6.045, 14.792], [9.368, 9.466, 15.545], [0.163, 10.356, 14.252], [7.161, 0.703, 17.208], [1.761, 1.921, 16.693], [0.151, 3.659, 14.534], [5.677, 6.779, 16.785], [5.146, 9.525, 19.057], [8.79, 3.99, 18.955], [8.606, 1.512, 19.16]]}, "structure_after_r2SCAN": {"cell_angstrom": [10.5, 10.5, 30.0], "elements": "Si O O O O O O O O O Si Si O Si O O O O O Si O O Si Si Si O O Si O O O O O Si Si Si Si O O O Si O Si O O Si O Si O O O O O O O Si Si O O Si O Si Si O O Si O O O O O Si Hf Hf O Hf Hf O O O Hf O Hf O O O O O O O O O O O Hf Hf O O O O O O O O O O O Hf O O O Hf O Hf Hf O Hf O O Hf O Hf Hf O O Hf O O Hf O O Hf Hf O Hf O O O Hf O Hf O O Hf O O O O O In In O O In O In O O In In O In O In O O In O In In In O O O", "tags": "010010000000111110100001100110100011110101010110101010110010011000011110111212122212222222211122112221121221121212111212122211122111212111121221111111111111111111111111111111", "positions_angstrom": [[1.001, 0.464, 6.192], [0.532, 9.275, 10.006], [0.733, 9.462, 5.566], [10.414, 1.648, 5.851], [1.301, 7.624, 12.059], [9.079, 9.995, 8.53], [3.467, 5.588, 7.405], [7.79, 6.24, 5.204], [2.524, 7.428, 5.579], [0.857, 7.606, 7.517], [3.625, 1.691, 6.656], [9.263, 5.832, 5.787], [9.331, 2.052, 12.234], [2.975, 10.258, 12.977], [6.379, 1.861, 12.316], [7.714, 4.034, 12.771], [8.784, 6.38, 11.644], [1.061, 4.887, 7.754], [1.603, 10.326, 12.059], [0.24, 6.236, 8.147], [2.949, 3.075, 7.143], [9.174, 3.035, 7.884], [0.988, 7.881, 5.915], [9.249, 5.46, 10.458], [2.711, 3.884, 11.194], [4.939, 6.402, 5.256], [7.831, 2.153, 5.826], [10.486, 2.533, 11.108], [10.427, 6.327, 9.702], [4.55, 7.909, 7.336], [4.706, 1.456, 10.275], [6.599, 3.22, 7.884], [0.977, 0.293, 7.798], [2.572, 4.368, 8.017], [7.755, 2.689, 11.92], [0.026, 10.514, 9.077], [1.843, 6.36, 12.929], [7.321, 9.024, 10.385], [10.41, 6.859, 5.194], [3.812, 8.992, 12.579], [3.802, 6.824, 6.371], [7.746, 2.553, 10.264], [9.294, 2.764, 6.26], [8.086, 4.903, 9.453], [5.089, 1.95, 5.988], [5.812, 8.306, 10.603], [2.787, 4.046, 9.584], [7.906, 3.385, 8.861], [1.529, 2.796, 11.621], [3.947, 0.714, 7.889], [3.892, 1.083, 12.844], [9.305, 6.053, 7.411], [10.49, 1.387, 9.963], [6.349, 5.993, 7.366], [2.421, 5.323, 11.842], [4.824, 1.926, 11.816], [7.565, 9.588, 8.86], [6.233, 4.165, 5.429], [9.83, 9.279, 12.48], [6.339, 5.727, 5.759], [6.504, 0.295, 8.634], [4.945, 0.34, 9.139], [0.692, 9.032, 11.587], [2.498, 0.951, 5.744], [7.126, 8.416, 7.841], [6.422, 2.822, 6.297], [9.533, 4.225, 5.535], [10.045, 4.055, 10.81], [5.633, 7.053, 9.604], [4.14, 3.403, 11.797], [4.767, 9.42, 9.961], [5.906, 7.376, 8.071], [1.755, 3.128, 20.382], [6.906, 0.346, 19.074], [1.729, 9.708, 18.876], [8.75, 7.186, 24.123], [5.112, 8.325, 20.333], [1.746, 8.44, 22.539], [3.522, 9.692, 20.863], [1.75, 0.465, 22.734], [3.499, 9.852, 23.022], [5.249, 8.44, 22.541], [6.996, 5.255, 18.88], [0.002, 6.036, 24.547], [3.499, 3.229, 24.494], [8.749, 5.713, 22.737], [10.499, 8.476, 24.496], [5.248, 3.189, 22.537], [6.995, 3.228, 24.493], [6.999, 8.478, 24.498], [3.5, 0.789, 24.547], [3.544, 6.454, 17.171], [3.501, 4.36, 20.91], [2.231, 10.138, 14.442], [3.5, 4.601, 23.022], [10.499, 9.85, 23.025], [6.967, 5.217, 16.923], [7.512, 8.008, 16.844], [10.5, 3.227, 24.492], [6.998, 0.788, 24.552], [1.75, 3.19, 22.538], [8.438, 6.558, 19.59], [10.386, 4.355, 20.883], [3.5, 6.038, 24.55], [4.847, 8.694, 15.78], [8.748, 8.44, 22.541], [5.251, 0.464, 22.733], [0.038, 0.494, 19.024], [3.439, 1.864, 20.626], [5.248, 5.715, 22.734], [3.33, 7.23, 20.217], [6.999, 9.851, 23.027], [3.191, 0.532, 16.979], [1.751, 7.185, 24.121], [5.224, 2.905, 20.446], [0.728, 1.838, 14.526], [3.506, 0.532, 19.045], [8.748, 0.464, 22.738], [1.564, 3.979, 15.937], [5.25, 1.936, 24.121], [10.434, 1.173, 17.112], [8.749, 1.936, 24.122], [5.249, 7.186, 24.123], [6.998, 6.039, 24.547], [0.046, 1.845, 20.545], [1.782, 8.473, 20.454], [1.637, 4.653, 18.976], [10.5, 0.788, 24.548], [1.75, 1.937, 24.121], [0.297, 7.222, 20.015], [7.022, 9.296, 20.706], [10.275, 5.514, 19.041], [6.998, 4.601, 23.022], [10.254, 6.12, 17.168], [10.5, 4.601, 23.022], [0.017, 9.637, 20.921], [6.968, 1.675, 20.702], [5.266, 1.558, 18.88], [8.935, 8.331, 20.359], [1.752, 5.715, 22.731], [8.719, 2.888, 20.482], [3.495, 8.479, 24.493], [8.748, 3.19, 22.539], [9.375, 7.677, 16.109], [6.03, 7.55, 11.987], [6.781, 9.14, 13.796], [8.971, 9.548, 18.829], [8.688, 6.764, 14.53], [7.042, 4.28, 20.827], [7.433, 5.016, 14.618], [2.85, 9.128, 16.17], [2.916, 6.771, 14.09], [5.22, 4.196, 18.905], [3.59, 5.531, 19.04], [1.1, 8.03, 16.081], [1.868, 6.039, 15.925], [1.844, 1.878, 18.73], [5.725, 6.842, 19.142], [4.933, 7.779, 13.74], [8.654, 2.259, 16.916], [8.775, 3.542, 15.356], [6.994, 9.712, 15.687], [0.686, 5.631, 13.839], [8.107, 7.941, 12.725], [5.712, 6.105, 14.679], [9.268, 9.562, 15.375], [0.075, 10.472, 14.107], [7.141, 0.759, 17.005], [1.78, 1.986, 16.442], [0.102, 3.755, 14.359], [5.615, 6.874, 16.647], [5.135, 9.578, 18.817], [8.784, 4.036, 18.722], [8.636, 1.534, 18.928]]}, "run_times": ["melt and quench of 2 cells with the learned potential PET-MAD, 64 runs (174 atoms): 3,226 to 5,689 s each on 4 vCPUs (AMD EPYC, Intel Xeon).", "r²SCAN relaxation, 127 runs (174 atoms): 132 to 1,174 s each on 16 vCPUs (AMD EPYC, Intel Xeon).", "HSE06 single point, 4 runs (174 atoms): 539 to 1,012 s each on 16 vCPUs (AMD EPYC, Intel Xeon)."]}